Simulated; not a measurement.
{"formula": "Fe2GeS4", "space_group": "Pnma", "property": "magnetic ground state among collinear orders", "method": {"name": "r²SCAN", "program": "dft", "known_error": "On insulators without a U in our tests, it told rightly whether a magnet has a net moment or is an antiferromagnet in 124 of 135, missed measured ordered moments by 0.4 μB on average, and gave an order to 9 of 22 that really have none. Its competing phases and elements may have used one too. Put on one zero, their energies agreed within 0.13 meV per atom in nine of ten, but about one magnetic run in fifty ended in another state."}, "notes": ["The moments are spins alone, and a site's is that within a sphere whose radius is about 0.4 of its atom's shortest bond.", "A label such as Fe1 counts that element's sites, in the structure's order.", "A real form can lie above another if it is made at high pressure or temperature. DFT can also misrank two forms, as r²SCAN puts rutile above anatase, and hcp Co above bcc.", "r²SCAN's large moments can open a gap in a chalcogenide or pnictide of Fe, Co or Ni that is really a metal, as FeSe is, though a real gap may also be over twice as wide."], "caution": "Some of these results are doubtful; see the notes after them.", "values": {"magnetic_order": "antiferromagnetic", "kind_of_order_is_decided_in_this_method": true, "net_moment_μB_per_formula_unit": 0.0, "site_moments_μB": {"Fe1": [3.39, -3.39], "Fe2": [3.36, -3.36], "S1": [0.04, -0.04], "S2": [0.1, -0.1]}, "list_of_orders": [{"order": "the ground state's order (spins opposed in none of the Fe1–Fe1 pairs at 3.58 Å, none of the Fe1–Fe2 pairs at 3.82 Å, all at 4.42 Å, all at 4.49 Å and all of the Fe2–Fe2 pairs at 4.68 Å)", "energy_meV_per_magnetic_atom": -96}, {"order": "spins opposed in none of the Fe1–Fe1 pairs at 3.58 Å, all of the Fe1–Fe2 pairs at 3.82 Å, all at 4.42 Å, all at 4.49 Å and none of the Fe2–Fe2 pairs at 4.68 Å", "energy_meV_per_magnetic_atom": -87}, {"order": "spins opposed in all of the Fe1–Fe1 pairs at 3.58 Å, half of the Fe1–Fe2 pairs at 3.82 Å, half at 4.42 Å, half at 4.49 Å and all of the Fe2–Fe2 pairs at 4.68 Å", "energy_meV_per_magnetic_atom": -78}, {"order": "parallel spins", "energy_meV_per_magnetic_atom": 0}]}, "structure": {"cell": {"a": 12.36, "b": 7.164, "c": 5.915}, "sites": [["Fe", "4a", 0, 0, 0], ["Fe", "4c", 0.2274, 0.25, 0.4912], ["Ge", "4c", 0.4119, 0.25, 0.9199], ["S", "4c", 0.0756, 0.25, 0.7444], ["S", "4c", 0.4072, 0.25, 0.2948], ["S", "8d", 0.1664, 0.5061, 0.2498]], "relaxed_in": "r²SCAN", "starting_structure": "a measured one from the Crystallography Open Database"}, "ground_state": {"method": "r²SCAN", "program": "dft", "energy_above_hull_meV_per_atom": 42}, "notes_on_the_results": {"notes": ["By their coarse meshes of k-points, the list's energies can be several meV off.", "The crystal lies 42 meV per atom above another structure of this formula, one from our own calculations in space group P-42m.", "Spins are parallel out to 3.82 Å, and opposed in all of the Fe1–Fe2 pairs at 4.42 Å and in all at 4.49 Å. The spins form alternating (001) layers, 3.0 Å apart.", "This is the lowest state found from 14 collinear starts. The list's distances and energies, per Fe, are from rougher runs with fewer k-points, on one structure close to the final one. With the two compared states relaxed and with the full k-points, this state lies 84 meV per Fe below parallel spins. The list leaves out further states, from −65 up."]}}